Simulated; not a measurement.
{"formula": "NiZr2Se4", "space_group": "Cm", "property": "electric field gradients and quadrupole couplings", "method": {"name": "r²SCAN", "program": "our DFT code", "known_error": "In our tests on 74 crystals, 83 quadrupole couplings of various elements lay typically 10% from the measured ones, and within 25% four times in five, though small ones can be far off."}, "notes": ["The gradients are for atoms at rest. Vzz is the tensor's principal value of largest size. A coupling is the size of eQVzz/h, for the isotope's tabulated quadrupole moment Q (Stone, IAEA, INDC(NDS)-0833, 2021). A site's number counts its element's sites in the structure's order.", "The gradient at Ni is less sure than the known error says. In our repeats of gradients over 0.3 × 10²¹ V/m² that passed our other checks, our DFT code's and VASP's sizes differed by over a quarter at 17 of 48 sites of Ni and 12 of 44 of Ir, against 4% of all others."], "caution": "Some of these results are doubtful; see the notes after them.", "structure": {"cell": {"a": 13.854, "b": 3.838, "c": 6.556, "beta": 118.19}, "sites": [["Ni", "2a", 0, 0, 0], ["Zr", "2a", 0.1734, 0, 0.4969], ["Zr", "2a", 0.6612, 0, 0.0016], ["Se", "2a", 0.039, 0, 0.6934], ["Se", "2a", 0.2972, 0, 0.2912], ["Se", "2a", 0.5348, 0, 0.2148], ["Se", "2a", 0.7986, 0, 0.7973]], "relaxed_in": "r²SCAN", "starting_structure": "a guess, made by putting other elements into another crystal's structure, and relaxing or resizing it with learned potentials"}, "values": {"sites": {"Ni": {"Vzz_1e21_V_per_m2": 0.54, "asymmetry": 0.01, "Vzz_axis": "along a", "isotope": "61Ni", "quadrupole_coupling_size_MHz": 2.12, "highest_NQR_line_MHz": 1.06}, "Zr1": {"Vzz_1e21_V_per_m2": 2.34, "asymmetry": 0.74, "isotope": "91Zr", "quadrupole_coupling_size_MHz": 9.95, "highest_NQR_line_MHz": 2.75}, "Zr2": {"Vzz_1e21_V_per_m2": 1.18, "asymmetry": 0.0, "isotope": "91Zr", "quadrupole_coupling_size_MHz": 5.0, "highest_NQR_line_MHz": 1.5}, "Se1": {"Vzz_1e21_V_per_m2": 7.19, "asymmetry": 0.22}, "Se2": {"Vzz_1e21_V_per_m2": -2.43, "asymmetry": 0.82}, "Se3": {"Vzz_1e21_V_per_m2": -5.94, "asymmetry": 0.46}, "Se4": {"Vzz_1e21_V_per_m2": 5.71, "asymmetry": 0.27}}}, "ground_state": {"method": "r²SCAN", "program": "our DFT code", "energy_above_hull_meV_per_atom": 27, "magnetic_order": "none"}, "notes_on_the_results": {"notes": ["By Löwdin's projections, Ni's d orbitals hold 8.94 electrons, and dxy + dx²−y² − (dxz + dyz)/2 − dz² is −0.01, with z along the axis of Vzz. These counts move charge from anions to cations, so they compare only between sites with like neighbours, and to about 0.03 electron. A positive imbalance makes Vzz more positive, but uneven p orbitals, which aren't counted, often outweigh it.", "At Zr1, Zr2, Se1, Se2, Se3 and Se4, a coarser mesh of k-points may change the gradient by up to a quarter, or by 0.04 × 10²¹ V/m² where it is small.", "Where the asymmetry is near 1, Vzz's sign and axis say little.", "The remaining notes are on the crystal's structure and ground state.", "The ground state's bands, in r²SCAN, touch or overlap only slightly, and that functional can close a real gap."]}, "run_times": {"this_property": ["Our DFT code, r²SCAN single point with electric field gradients, 2 runs (7 atoms): 32 s (1,296 k-points) and 59 s (3,024 k-points) on 16 vCPUs (AMD EPYC).", "Our DFT code, r²SCAN single point (7 atoms, 648 k-points): 22 s on 16 vCPUs (AMD EPYC).", "Together these used 30 vCPU-minutes."]}}